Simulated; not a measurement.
{"formula": "In2VTe4", "space_group": "P-3m1", "property": "altermagnetism and spin splitting", "method": {"name": "r²SCAN+rVV10", "program": "dft", "known_error": "Its classing of a given order agreed with a second analysis for all 137 antiferromagnets in our tests, so it is as sure as the calculated order and structure."}, "notes": ["These values belong to the calculated collinear order, which may well not be the real one, and another order would have others.", "The values leave out spin–orbit coupling.", "The remaining notes are on the crystal's structure and ground state.", "Without a U, the gap in r²SCAN+rVV10 of a compound with moments on an open d shell can be several times too narrow.", "r²SCAN+rVV10 can choose the wrong magnetic order, or give one to a crystal that really has none."], "caution": "The crystal's structure or ground state is in some doubt; see the notes after the results.", "structure": {"cell": {"a": 4.322, "c": 14.255}, "sites": [["In", "2d", "1/3", "2/3", 0.2863], ["V", "1a", 0, 0, 0], ["Te", "2d", "1/3", "2/3", 0.0948], ["Te", "2d", "1/3", "2/3", 0.6187]], "relaxed_in": "r²SCAN+rVV10", "starting_structure": "a calculated one, made by putting other elements into a structure from the Materials Project or the Crystallography Open Database and relaxing it with the learned potential PET-OMat"}, "values": {"is_altermagnet": false, "largest_spin_moment_within_a_sphere_μB": 2.6}, "ground_state": {"method": "r²SCAN+rVV10", "program": "dft", "energy_above_hull_meV_per_atom": 0, "magnetic_order": "antiferromagnetic", "kind_of_order_is_decided_in_this_method": false}, "notes_on_the_results": {"notes": ["In the calculated order, spins are parallel out to 12.97 Å, and opposed in all of the V–V pairs at 14.26 Å and in all at 14.90 Å. The real crystal's pattern can be another.", "It isn't an altermagnet, since a translation takes one spin's atoms to the other's, which makes the two spins' bands the same at every k-point. None of the orders that were searched is one.", "The remaining notes are on the crystal's structure and ground state.", "The magnetic order is undecided, since the lowest states are too close to rank with confidence.", "The gap depends on the order: in r²SCAN+rVV10 and on the same k-points, another state, with a net moment of 3.0 μB per formula unit, has a gap that is 0.20 eV narrower."]}}